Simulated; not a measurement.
{"formula": "Mn3CrSe6", "space_group": "R3", "property": "plasma frequency and Fermi velocity", "method": {"name": "r²SCAN", "program": "The DFT code and BoltzTraP2 26.3.1", "known_error": "In our tests on 28 metals, its plasma frequencies missed the measured ones by 13% in the median and were mostly too high, most of all in the magnets Fe and FeSn, at 1.7 and 2.6 times the measured."}, "notes": ["BoltzTraP2 interpolated the bands from 4075 irreducible k-points. The sums over the Fermi surface are at 300 K, without spin–orbit coupling. The plasma frequency is Drude's, unscreened. All electrons are taken to have one mean free path λ, which isn't calculated. Correlations that make electrons heavier are left out.", "These are the figures of the magnetic order that is given, and can change much with that order.", "The remaining notes are on the crystal's structure and ground state.", "Without a U, r²SCAN can turn an insulating sulfide or selenide with moments into a metal, as r²SCAN did GaV₄S₈ in our tests, though most such metals had no gap in HSE06 either.", "r²SCAN can give a metal moments that are too large, or that the real one lacks, and can choose the wrong order."], "caution": "The crystal's structure or ground state is in some doubt; see the notes after the results.", "values": {"plasma_frequency_eV": 1.76, "rms_fermi_velocity_1e5_m_per_s": 2.92, "resistivity_times_mean_free_path_1e-16_ohm_m2": 50.0, "lowest_plasma_frequency_eV": 1.74, "highest_plasma_frequency_eV": 1.8, "resistivity_times_mean_free_path_along_best_axis_1e-16_ohm_m2": 48.9, "resistivity_times_mean_free_path_along_worst_axis_1e-16_ohm_m2": 50.6, "spin_polarisation_of_current_percent": 100}, "structure": {"cell": {"a": 6.466, "c": 17.298}, "sites": [["Mn", "3a", 0, 0, 0], ["Mn", "3a", 0, 0, 0.1902], ["Mn", "3a", 0, 0, 0.4973], ["Cr", "3a", 0, 0, 0.6874], ["Se", "9b", 0.0046, 0.6944, 0.5941], ["Se", "9b", 0.0213, 0.3516, 0.7594]], "relaxed_in": "r²SCAN", "starting_structure": "a calculated one from the Alexandria database"}, "ground_state": {"method": "r²SCAN", "program": "dft", "energy_above_hull_meV_per_atom": 46, "magnetic_order": "ferromagnetic"}, "notes_on_the_results": {"notes": ["The plasma frequency is 1.74 eV in the ab plane and 1.80 along c, with a root mean square of 1.76.", "The resistivity times λ is 50.6 × 10⁻¹⁶ Ω m² in the ab plane and 48.9 along c, with a harmonic mean of 50.0.", "The mean plasma frequency is 1.76 eV for the majority spin and 0.00 eV for the minority spin, which add in squares. In these sums the two spins have 0.29 and 0.00 states per eV and atom. With one relaxation time, the current's spin polarisation is 100%, in favour of the majority spin.", "The remaining notes are on the crystal's structure and ground state.", "The Mn ions lie on a symmetry axis and, by a rough count from the net moment, may have their d level partly filled, and no run started from a Jahn–Teller distortion that alternates from ion to ion. So r²SCAN could have missed a gap that needs such a distortion, or an order of the orbitals or charges."]}, "run_times": {"this_property": ["r²SCAN single point with band energies, 18 runs (10 atoms, 432 k-points, spin-polarised): from 26 s (bands at 60 k-points) to 2.3 min (bands at 447 k-points) on 16 vCPUs, summing to 24 min.", "BoltzTraP2, band interpolation and Boltzmann transport, 4 runs (10 atoms, 7 bands): from 3 s (60 irreducible k-points) to 9 s (1,342 irreducible k-points) on 4 vCPUs (Intel Xeon), summing to 18 s.", "BoltzTraP2, band interpolation and Boltzmann transport (10 atoms, 7 bands, 4,075 irreducible k-points): 50 s on 32 vCPUs (AMD EPYC).", "Together these used 6.8 vCPU-hours."]}}